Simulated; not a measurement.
{"formula": "Nb3MoSe8", "space_group": "Pm", "property": "magnetic ground state among collinear orders", "method": {"name": "r²SCAN+rVV10", "program": "dft", "known_error": "On metals with no moment on V to Ni or in an f shell in our tests, it told rightly whether a magnet has a net moment or is an antiferromagnet in 4 of 7, gave moments to 7 of 18 that have no magnetic order, and made weak magnets' moments several times too large. Its competing phases and elements may have used any of our builds. Put on one zero, their energies agreed within 0.13 meV per atom in nine of ten, but about one magnetic run in fifty ended in another state."}, "notes": ["The moments are spins alone, and a site's is that within a sphere whose radius is about 0.4 of its atom's shortest bond.", "A label such as Nb1 counts that element's sites, in the structure's order.", "r²SCAN+rVV10 can give a metal moments that are too large, or that the real one lacks, and can choose the wrong order."], "caution": "Some of these results are doubtful; see the notes after them.", "values": {"magnetic_order": "antiferromagnetic", "kind_of_order_is_decided_in_this_method": true, "net_moment_μB_per_formula_unit": 0.0, "site_moments_μB": {"Nb1": [0.5, -0.5], "Nb2": [0.24, -0.24], "Nb3": [0.15, -0.15], "Mo": [0.29, -0.29]}, "list_of_orders": [{"order": "the ground state's order (spins opposed in all of the Mo–Nb2 pairs at 3.38 Å, none of the Nb3–Nb3 pairs at 3.43 Å, none of the Nb1–Nb2 pairs at 6.70 Å, half of the Nb2–Nb3 pairs at 6.72 Å and all of the Mo–Nb3 pairs at 6.72 Å)", "energy_meV_per_magnetic_atom": -3.2}, {"order": "spins opposed in all of the Mo–Nb2 pairs at 3.38 Å, none of the Nb3–Nb3 pairs at 3.43 Å, all of the Nb1–Nb2 pairs at 6.70 Å, half of the Nb2–Nb3 pairs at 6.72 Å and all of the Mo–Nb3 pairs at 6.72 Å (0.2 μB on Mo)", "energy_meV_per_magnetic_atom": -3.1}, {"order": "spins opposed in all of the Mo–Nb2 pairs at 3.38 Å, none of the Nb3–Nb3 pairs at 3.43 Å, all of the Nb1–Nb2 pairs at 6.70 Å, none of the Nb2–Nb3 pairs at 6.72 Å and half of the Mo–Nb3 pairs at 6.72 Å (0.2 μB on Mo)", "energy_meV_per_magnetic_atom": -1.7}, {"order": "parallel spins (0.5 μB on only 2/3 of the Nb and 0.1 μB on Mo)", "energy_meV_per_magnetic_atom": 0}]}, "structure": {"cell": {"a": 5.939, "b": 3.428, "c": 13.037, "beta": 98.75}, "sites": [["Nb", "1a", 0, 0, 0], ["Nb", "1a", 0.4928, 0, 0.4997], ["Nb", "1b", 0.5029, 0.5, -0.0001], ["Mo", "1b", 0.0108, 0.5, 0.4995], ["Se", "1a", 0.2908, 0, 0.87], ["Se", "1a", 0.3776, 0, 0.1296], ["Se", "1a", 0.7967, 0, 0.3744], ["Se", "1a", 0.8803, 0, 0.6245], ["Se", "1b", 0.2878, 0.5, 0.3688], ["Se", "1b", 0.3746, 0.5, 0.63], ["Se", "1b", 0.7903, 0.5, 0.8685], ["Se", "1b", 0.8775, 0.5, 0.1309]], "relaxed_in": "r²SCAN+rVV10", "starting_structure": "a calculated one from the Materials Project"}, "ground_state": {"method": "r²SCAN+rVV10", "program": "dft", "energy_above_hull_meV_per_atom": 12}, "notes_on_the_results": {"notes": ["By their coarse meshes of k-points, the list's energies can be several meV off.", "Spins are parallel out to 3.43 Å, and opposed in all of the Mo–Mo pairs at 5.94 Å and in all of the Nb1–Nb1 pairs at 5.94 Å. That leaves out the Nb atoms with smaller moments. The spins form (1 0 −1) layers 2.9 Å apart, two up and two down.", "This is the lowest state found from 13 collinear starts. The list's distances and energies, per magnetic atom, are from rougher runs with fewer k-points, on the structure relaxed from parallel spins. With the two compared states relaxed and with the full k-points, this state lies 5.4 meV per magnetic atom below parallel spins. The list leaves out further states, from −1.7 up. The atoms that count as magnetic here are 1/3 of the Nb and all of the Mo.", "The ground state's bands, in r²SCAN+rVV10, touch or overlap only slightly, and that functional can close a real gap."]}}